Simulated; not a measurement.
{"step": "Mo((CH3)3CN)2(N(CH3)2)2* + H* → Mo((CH3)3CN)2(N(CH3)2)* + HN(CH3)2*", "covered_by": "H*, 8 in the cell, or 4.8 a nm²", "face": "tetragonal MoSi₂(112)", "about": "Part of a network of reactions for the thermal atomic layer deposition of MoSi2 on itself. The slab was cut from the crystal at rev-vdW-DF2's lattice (a = 3.215, c = 7.867 Å), and is 8.3 Å thick, with its lowest 57% of atoms held and Si outermost. In rev-vdW-DF2 it had the lowest surface energy of 19 endings of 9 low-index faces that aren't polar, each in its smallest cell, at chemical potentials midway between those of the film's equilibria with its two neighbouring solids. In rev-vdW-DF2's tests of this slab with Cl, CO and an adatom, a finer k-mesh than the energies' moved an energy of adsorption by up to 0.02 eV (1.8%), a wider cell (where the site was the same) by 0.03 eV (2.3%), and more held layers by 0.09 eV (7.4%), where the percentages are of those energies' mean size. Its outer atoms shift off their symmetric places, in patterns that lie within 0.02 eV a cell of one another. The film is taken to be this form of the crystal, though it may grow in another, or be amorphous.", "method": "Plane-wave PAW DFT in our DFT code. rev-vdW-DF2 made the structures and vibrations, from starts that learned potentials proposed, and r²SCAN+rVV10, optB88-vdW and RPBE are single points on those structures. optB88-vdW is close kin to rev-vdW-DF2, so their agreement shows little. RPBE has no dispersion, so it binds large fragments too weakly, to the slab and to each other. A star marks what is adsorbed. Energies are electronic, with no zero-point energy unless they say so. PET-MAD ran with D3 dispersion. The slab is Mo32Si80, with its lowest 64 atoms held, in a cell of 1.65 nm² by 27.5 Å, with a dipole correction. Its k-mesh is 2×2 shifted for structures and 2×2 shifted for energies, which are extrapolated from a Gaussian smearing of 0.2 eV. Each energy had a search for lower electronic states. rev-vdW-DF2's also tested for a magnet, and the other methods have spin only where it found one. In a bond or a structure the slab's atoms are marked (s) and the layer's (l), and z is from the slab's highest atom under the layer alone. Atoms count as bonded within 1.22 times the sum of their covalent radii plus 0.1 Å, and hollows of different stacking aren't told apart. Wavenumbers are with the slab held still, so by the reduced mass the stretch of a bond to one of its atoms is too low, by up to about half where that atom is much the lighter. The layer is held still too, so the stretch of a heavy atom's bond to one of its light atoms can be several times too low. The layer's copies are spectators, and whatever the equation names is added to them. Every structure has that same count, which stay whole on the slab but are arranged anew, and its energy is taken against the layer alone, as its own search arranged it, which needn't be the lowest way. What is added can squeeze the spectators into the rest of a small cell, which can cost more than on a wide face at this coverage. Only a metal atom that is added, bare or in a complex, may bond to spectators, and not if one of its ligands is their like. Any other bond to one counts as another species, and so as another step. Whether such a layer would form, or last at a process's temperature, isn't tested here. Each reactant and product is at its lowest found, in a cell of its own with the whole layer. But Mo((CH3)3CN)2(N(CH3)2)2* was sought by landing the free molecule, so a lower form may lie behind a barrier. A path may pass through such a form, and the values still count from the given one.", "the_layer_alone_in_rev-vdW-DF2": {"copies_by_their_bonds": {"H to 1 Si": 7, "H to 1 Mo and 1 Si": 1}}, "search": "The learned potential PET-MAD began 18 scans and 40 guesses with the bonds half made, tried tops in 96 further arrangements of the spectators, and refined the lowest. A further search put DFT's top on the clean face among the spectators. DFT tried only the lowest few paths, and a lower one may exist. Moves between sites, of the spectators too, are taken to be faster than the step.", "known_errors": ["Against 15 barriers of small molecules on Ru, Rh, Ir and NiAl, derived from measurements (three are those of functionals that match molecular beams, one of them RPBE), the mean absolute error was 0.41 eV (46% of the mean size) in rev-vdW-DF2, 0.50 (55%) in r²SCAN+rVV10, 0.35 (39%) in optB88-vdW and 0.16 (18%) in RPBE. On average rev-vdW-DF2 put the 7 from the gas 0.56 eV (77%) too low, the 5 splittings on the surface 0.29 eV (31%) too low and the 3 recombinations 0.28 eV (22%) too high. In rev-vdW-DF2, 29 differences between them of over 0.2 eV (0.87 on average) were 58% off, and 86% had the right sign. So rev-vdW-DF2 missed our pass mark (0.2 eV and 25%, with differences under 50% off and 85% right in sign). RPBE met it. Trends between faces are barely tested. No measured case had a halogen, a precursor or a large ligand, or was on Mo or a silicide.", "In all 26 whole reactions that were checked against tabulated enthalpies (of metal halides, carbonyls and RuO₄), all four methods put the way from the gaseous precursor to the film too far uphill, by a mean 1.6 to 1.9 eV a molecule (47% to 57% of the mean size). Their spread doesn't show this error, and how it's shared among the steps is unknown.", "That check is of clean faces. Among spectators only two values were checked, water's binding among O on Ru and CO's barrier to burning among O on Rh (with 0.44 of a layer, against the measured 0.5), and the mean absolute error was 0.18 eV (20% of the mean size) in rev-vdW-DF2, 0.33 (37%) in r²SCAN+rVV10, 0.18 (21%) in optB88-vdW and 0.27 (30%) in RPBE. These are too few for a pass.", "A lower arrangement may exist. A fragment that is no step's reactant has seldom had such a start.", "Of 161 random states and tops on covered faces, a search twice as long from another seed found one lower by over 0.1 eV for 29 (18%), by 1.12 eV at most, and only a higher one for 25. It found one for 1 of the 2 that had none.", "In 14 random cases with no spin in the narrower cells, VASP's r²SCAN+rVV10 gave the saddles' heights over their two ends within 0.008 eV of this program's on average (1.0% of their mean size), and 0.04 eV at worst."], "outcome": "The top is a saddle that was converged on DFT's forces, with a negative curvature along its mode. DFT relaxations from its two sides gave the structures before and after it. Those could stop at 0.05 eV/Å, so either may be a shelf and no true minimum.", "top_above_the_reactants_eV": {"covered": {"rev-vdW-DF2": 1.02, "r²SCAN+rVV10": 1.2, "optB88-vdW": 1.05, "RPBE": 0.94, "range": "0.26 eV, 25% of their mean size (0.18 eV without RPBE)"}, "clean": {"rev-vdW-DF2": 1.59, "r²SCAN+rVV10": 1.73, "optB88-vdW": 1.68, "RPBE": 1.57}}, "rise_of_the_top_from_the_clean_face_eV": {"rev-vdW-DF2": -0.08, "r²SCAN+rVV10": -0.04, "optB88-vdW": -0.05, "RPBE": 0.15, "range": "0.23 eV, of values near zero (0.04 eV without RPBE)", "signs": "differ, but only by RPBE's"}, "rates": {"about": "By transition-state theory, at kT/h over the highest in free energy of the top and the two sides, with no tunnelling, diffusion or count of equivalent paths. Where two fragments meet, a constant is per site, and is to be multiplied by both coverages. The adsorbate's atoms vibrate harmonically on a rigid slab, with imaginary modes and those under 50 cm⁻¹ raised to that, which understates the entropy of what is loosely bound. They leave out the layer's own vibrations and the entropy of its arrangements. The products apart have no energy here, so no rise to them is counted.", "°C": [200, 300, 400], "forward": {"rev-vdW-DF2_zero_point_change_to_the_top_eV": -0.1, "rev-vdW-DF2_prefactor_over_the_top_at_300_°C_per_s": "5.8e+13", "log10_rate_constant_per_s": {"rev-vdW-DF2": [3.9, 5.7, 6.9], "r²SCAN+rVV10": [1.9, 4.1, 5.6], "optB88-vdW": [3.5, 5.4, 6.7], "RPBE": [4.8, 6.4, 7.6], "range": [2.9, 2.3, 2.0], "range_without_RPBE": [2.0, 1.6, 1.3]}}}, "in_rev-vdW-DF2": {"apart": {"Mo((CH3)3CN)2(N(CH3)2)2*": "Mo to 1 Mo and 1 Si; N to 1 Si (×2)", "H*": "H to 1 Mo and 1 Si"}, "along_the_path": {"before": {"eV_against_the_top_on_the_structures_mesh": -0.94, "parting_Mo1–N43_Å": 2.54, "forming_N43–H48_Å": 2.98, "bonded": "Mo to 1 Mo and 2 Si; N to 1 Si (×2); H to 1 Mo"}, "top": {"eV_against_the_top_on_the_structures_mesh": 0.0, "parting_Mo1–N43_Å": 3.8, "forming_N43–H48_Å": 1.51, "bonded": "Mo to 1 Mo and 1 Si; N to 1 Si (×2); H to 1 Mo"}, "after": {"eV_against_the_top_on_the_structures_mesh": -0.64, "parting_Mo1–N43_Å": 3.91, "forming_N43–H48_Å": 1.04, "bonded": "Mo to 1 Mo and 1 Si; N to 1 Si (×2)"}}, "at_the_top": {"bonds_to_the_slab_Å": {"Mo1–Si(s)": [2.75], "Mo1–Mo(s)": [2.85], "N15–Si(s)": [1.8], "N43–Si(s)": [1.9], "H48–Mo(s)": [1.95]}, "own_bonds_Å": {"C2–C6": 1.53, "C6–C7": 1.53, "C6–C11": 1.53, "Mo1–N15": 1.91, "C6–N15": 1.49, "C16–C20": 1.53, "C20–C21": 1.54, "C20–C25": 1.54, "Mo1–N29": 1.75, "C20–N29": 1.46, "Mo1–N34": 1.97, "C30–N34": 1.46, "N34–C35": 1.46, "C39–N43": 1.46, "N43–C44": 1.46}, "bader_charge_e": -0.77, "bader_charges_e": {"Mo1": 1.68, "C2": 0.01, "C6": 0.35, "C7": 0.01, "C11": 0.02, "N15": -1.45, "C16": 0.03, "C20": 0.38, "C21": 0.03, "C25": 0.02, "N29": -1.01, "C30": 0.31, "N34": -1.05, "C35": 0.34, "C39": 0.31, "N43": -1.25, "C44": 0.32}, "work_function_eV": {"the_layer_alone": 4.91, "with_it": 3.52}, "wavenumbers_cm-1": "1079i 44 55 70 84 89 91 105 110 115 122 129 135 139 148 153 158 172 175 187 201 204 212 235 238 247 266 269 274 280 281 288 301 308 311 326 339 353 366 376 379 391 460 486 511 521 526 564 567 641 786 796 843 882 895 901 904 905 926 939 944 967 1007 1010 1011 1015 1019 1035 1056 1059 1070 1098 1117 1133 1136 1153 1158 1173 1183 1190 1199 1201 1205 1211 1332 1337 1338 1343 1364 1372 1374 1383 1398 1402 1405 1410 1411 1413 1415 1418 1420 1423 1426 1430 1431 1437 1438 1440 1442 1444 1449 1454 1463 1464 2873 2874 2877 2890 2927 2934 2937 2941 2943 2945 2952 2953 2955 2965 2985 2987 2993 3010 3011 3013 3017 3018 3019 3021 3026 3039 3041 3047 3060 3085", "to_the_nearest_spectators_Å": ["H17–H(l) 2.04", "H27–H(l) 2.08", "H10–H(l) 2.25"], "structure_Å": "Mo1 0.00 0.00 1.71; C2 -3.96 -1.18 2.54; H3 -4.07 -0.09 2.53; H4 -4.30 -1.58 1.57; H5 -4.62 -1.60 3.32; C6 -2.51 -1.59 2.82; C7 -2.36 -3.12 2.80; H8 -3.06 -3.57 3.52; H9 -1.34 -3.42 3.05; H10 -2.60 -3.50 1.80; C11 -2.11 -1.04 4.20; H12 -2.33 0.03 4.26; H13 -2.68 -1.56 4.98; H14 -1.04 -1.18 4.39; N15 -1.64 -0.99 1.77; C16 3.29 -1.98 2.99; H17 3.87 -1.05 2.89; H18 3.86 -2.67 3.64; H19 3.19 -2.43 2.00; C20 1.92 -1.70 3.60; C21 2.10 -1.02 4.97; H22 2.64 -1.71 5.64; H23 1.13 -0.77 5.43; H24 2.70 -0.10 4.89; C25 1.14 -3.01 3.80; H26 1.78 -3.73 4.33; H27 0.87 -3.44 2.83; H28 0.24 -2.85 4.39; N29 1.18 -0.80 2.72; C30 -1.59 2.37 2.61; H31 -1.39 3.43 2.83; H32 -1.92 2.32 1.56; H33 -2.42 2.03 3.25; N34 -0.40 1.56 2.84; C35 0.10 1.78 4.19; H36 0.15 2.86 4.41; H37 -0.57 1.32 4.94; H38 1.10 1.35 4.31; C39 1.92 3.91 2.34; H40 1.94 4.81 1.69; H41 2.46 4.15 3.27; H42 0.86 3.70 2.57; N43 2.57 2.80 1.65; C44 3.40 1.93 2.47; H45 4.15 1.44 1.83; H46 2.81 1.14 2.96; H47 3.92 2.53 3.24; H48 3.44 3.46 0.60; Mo(s) 0.27 0.29 -1.11; Si(s) -1.84 -1.12 -0.01; Si(s) 1.76 2.15 0.05; Mo(s) 3.51 3.52 -1.34; H(l) 5.27 -1.26 1.42; H(l) 2.01 -4.54 1.47; H(l) -4.67 -4.31 1.47"}}, "notes": ["Some of the clean face's values are from a cell of another width."], "notes_on_the_results": {"doubts": ["The top, with the layer, moves an atom of the slab by about 0.89 Å, so it doesn't simply lie on the face as that was cut."]}, "run_times": ["a search for a fragment's layers with the learned potential PET-MAD (151 atoms): 2,622 s on 16 vCPUs (AMD EPYC).", "anneals by molecular dynamics, and relaxations with a learned potential, and not DFT (120 atoms): 87 s on one shared H100.", "relaxations with a learned potential, and not DFT (120 atoms): 2 s on one shared H100.", "rev-vdW-DF2 relaxation of a slab in our DFT code, 5 runs (120 atoms): 82 to 172 s each on 16 vCPUs (AMD EPYC, Intel Xeon).", "rev-vdW-DF2 single point on a slab in our DFT code, with a search for lower electronic states, 4 runs (120 to 168 atoms): 25 to 256 s each on 16 vCPUs (AMD EPYC, Intel Xeon).", "a search for a fragment's poses with the learned potential PET-MAD (159 atoms): 3,012 s on 16 vCPUs (AMD EPYC).", "a search for a step's saddles with the learned potential PET-MAD, 3 runs (160 to 168 atoms): 1,295 to 5,185 s each on 16 vCPUs (AMD EPYC, Intel Xeon).", "a search for a fragment's poses among spectators with the learned potential PET-MAD (167 atoms): 2,871 s on 16 vCPUs (Intel Xeon).", "rev-vdW-DF2 search for a saddle and its ends in our DFT code, with the learned potential PET-MAD choosing the steps, 3 runs (168 atoms): 831 to 1,480 s each on 16 vCPUs (AMD EPYC, Intel Xeon).", "r²SCAN+rVV10 single point on a slab in our DFT code, with a search for lower electronic states, 2 runs (120 to 168 atoms): 76 to 252 s each on 16 vCPUs (AMD EPYC, Intel Xeon).", "optB88-vdW single point on a slab in our DFT code, with a search for lower electronic states, 2 runs (120 to 168 atoms): 47 to 56 s each on 16 vCPUs (AMD EPYC, Intel Xeon).", "RPBE single point on a slab in our DFT code, with a search for lower electronic states, 2 runs (120 to 168 atoms): 40 to 77 s each on 16 vCPUs (AMD EPYC, Intel Xeon).", "rev-vdW-DF2 force constants of an adsorbate by finite differences in our DFT code, 8 runs (168 atoms): 756 to 3,007 s each on 16 vCPUs (AMD EPYC, Intel Xeon)."]}